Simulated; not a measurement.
{"formula": "Li3Fe2HP4O14", "space_group": "P-1", "property": "refractive index and optical absorption", "method": {"name": "r²SCAN+U by independent particles, moved to HSE06's gap, without excitons, local fields, phonons or spin–orbit coupling", "program": "dft", "known_error": "We have no test on magnets, and in our tests on 54 other crystals with direct gaps over 1.2 eV, it missed the refractive index measured below the gap by 3% on average."}, "notes": ["In a magnet one shift for all transitions is crude, and those within an ion's own shell, which colour many such crystals, are missing.", "The onsets share the error of HSE06's gap. In our tests on 44 magnetic insulators of 3d metals, HSE06 missed the measured gap, mostly an edge of absorption, by 0.7 eV on average, and was usually too wide.", "The remaining notes are on the crystal's structure and ground state.", "In our tests on oxides, the gap in r²SCAN with a U missed measured ones by 0.5 eV on average, and was about as often too wide as too narrow.", "r²SCAN+U can choose the wrong magnetic order, or give one to a crystal that really has none."], "caution": "Some of these results are doubtful; see the notes after them.", "structure": {"cell": {"a": 4.949, "b": 4.895, "c": 12.68, "alpha": 84.66, "beta": 86.17, "gamma": 63.29}, "sites": [["Li", "1a", 0, 0, 0], ["Li", "2i", 0.2928, 0.1996, 0.428], ["Fe", "2i", -0.0138, 0.0797, 0.7493], ["H", "1c", 0, 0.5, 0], ["P", "2i", 0.3467, 0.4559, 0.6472], ["P", "2i", 0.3685, 0.3984, 0.8734], ["O", "2i", 0.0783, 0.7755, 0.6352], ["O", "2i", 0.2042, 0.2911, 0.9602], ["O", "2i", 0.2915, 0.7831, 0.123], ["O", "2i", 0.2544, 0.7407, 0.8638], ["O", "2i", 0.2789, 0.3074, 0.7626], ["O", "2i", 0.3547, 0.5324, 0.3415], ["O", "2i", 0.3548, 0.2327, 0.5721]], "relaxed_in": "r²SCAN+U (U = 2.5 eV on Fe)", "starting_structure": "a calculated one from the Materials Project"}, "values": {"refractive_index_at_long_wavelengths": 1.62, "electronic_permittivity": 2.62, "refractive_index_at_589_nm": 1.63, "refractive_index_at_589_nm_by_polarisation": {"at 30° from b": 1.61, "at 24° from c": 1.62, "at 60° from b": 1.66}, "birefringence_at_long_wavelengths": 0.044, "birefringence_at_589_nm": 0.047, "abbe_number": 63, "onset_of_direct_absorption_at_1_per_μm_eV": 4.5, "onset_above_band_gap_eV": 0.15, "onset_of_direct_absorption_at_10_per_μm_eV": 7.07, "direct_absorption_at_589_nm_per_μm": 0, "efficiency_of_an_ideal_solar_cell_0.5_μm_thick_by_direct_absorption_percent": 0.0}, "ground_state": {"method": "r²SCAN+U", "program": "dft", "energy_above_hull_meV_per_atom": 37, "magnetic_order": "antiferromagnetic"}, "notes_on_the_results": {"notes": ["Every transition is moved up by 0.74 eV, which makes the least direct gap 4.38 eV, as in HSE06. The band gap in HSE06 is 4.35 eV, and without phonons nothing is absorbed between the two.", "The transition across r²SCAN+U's least direct gap is forbidden or nearly so: its Kane energy 2|p|²/m is under 0.01 eV. No transition at that point up to 3.0 eV higher has a mean Kane energy of 1 eV.", "Some polarisation reaches 1 per μm at 4.47 eV, but from 4.58 to 5.52 eV none does, and only at 6.33 eV do they all. The first polarisation lies at 53° from c and the last at 41° from a, 39° apart. In between, the strongest absorption falls back to 0.00 per μm, at 4.76 eV.", "A weaker band lies below the main absorption, and the onset at 1 per μm may be either's."]}, "run_times": {"this_property": ["HSE06 single point with band energies (48 atoms, 12 k-points, bands at 5 k-points, spin-polarised): 1.7 min on 16 vCPUs (Intel Xeon).", "r²SCAN+U single point with independent-particle optics (48 atoms, 96 k-points, 292 bands, k·p interpolation between the k-points, spin-polarised): 2.8 min on 16 vCPUs (AMD EPYC).", "r²SCAN+U single point with independent-particle optics (48 atoms, 96 k-points, 1 k-point for the optics, 96 empty bands, spin-polarised): 3.4 min on 16 vCPUs (Intel Xeon).", "Together these used 2.1 vCPU-hours."]}}